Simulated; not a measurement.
{"formula": "KTl(SH)2", "space_group": "I4/m", "property": "band gap", "method": {"name": "HSE06, without phonons or spin–orbit coupling, but for the values that name the coupling", "program": "dft", "known_error": "In our tests on 56 compounds of Tl, Pb or Bi, HSE06 without spin–orbit coupling missed the measured gap by 0.5 eV on average, and was usually too wide."}, "notes": ["HSE06's band edges were sought on its k-mesh, at points where the ground state's bands lie at or near their edges, and where its own levels pointed to a narrower gap. So a place that symmetry doesn't fix is usually taken from those bands, and is only rough.", "The change that spin–orbit coupling makes to the gap is from HSE06 made self-consistent with it.", "In our tests on 16 gaps under 4 eV, HSE06 with the coupling was 0.2 eV narrower than measured on average, and it can be 1 eV narrower in an ionic crystal.", "Coordinates of k are in the reciprocal axes of the conventional cell."], "structure": {"cell": {"a": 7.62, "c": 8.756}, "sites": [["K", "4d", 0, 0.5, 0.25], ["Tl", "4e", 0, 0, 0.2121], ["H", "8h", 0.2552, 0.3849, 0], ["S", "8h", 0.2075, 0.7346, 0]], "relaxed_in": "r²SCAN", "starting_structure": "a calculated one, made by putting other elements into a structure from the Materials Project or the Crystallography Open Database and relaxing it with the learned potential PET-OMat"}, "values": {"band_gap_eV": 2.74, "gap_type": "indirect, but nearly direct", "valence_top_at": "near k = (0, 0, 0.94)", "conduction_bottom_at": "zone-boundary point k = (0, 0, 1)", "least_direct_gap_eV": 2.75, "least_direct_gap_at": "zone-boundary point k = (0, 0, 1)", "band_gap_with_spin_orbit_eV": 2.48, "least_direct_gap_with_spin_orbit_eV": 2.49}, "ground_state": {"method": "r²SCAN", "program": "dft", "energy_above_hull_meV_per_atom": 10, "band_gap_eV": 2.38, "band_gap_with_spin_orbit_eV": 2.1, "magnetic_order": "none"}, "notes_on_the_results": {"notes": ["At their nearest, the two edges' k-points lie 0.04 Å⁻¹ apart."]}, "run_times": {"this_property": ["HSE06 single point with band energies, 2 runs (12 atoms): 14 s (45 k-points, bands at 5 k-points) and 14 s (16 k-points, bands at 2 k-points) on 16 vCPUs (AMD EPYC).", "HSE06+SOC single point with band energies (12 atoms, 16 k-points, bands at 2 k-points): 37 s on 16 vCPUs (AMD EPYC).", "Together these used 17 vCPU-minutes."]}}